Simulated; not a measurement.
{"formula": "V6CrNi", "space_group": "Cmmm", "property": "magnetocrystalline anisotropy and orbital moments", "method": {"name": "r²SCAN with spin–orbit coupling, in the projected form, by second variation, summed by tetrahedra, without the spins' canting", "program": "dft", "known_error": "On 20 ferromagnetic metals in our tests, given their measured structures and orders, it had the measured easy direction for 16 and the anisotropy constant within a factor of two for 10, but another order can reverse its sign. r²SCAN has no unique form for spins that can tilt. On 60 random magnets with small cells, in the DFT code but with smearing, older PAW data and coarser k-meshes, the spin–orbit part in its multicollinear form, which we trust less, differed from the projected form's by a median of 21%, and had the other sign for 6."}, "notes": ["The anisotropy is for 0 K, and includes the dipolar energy. We haven't tested the orbital moments against measurements.", "An element's sites are numbered as they come in the structure."], "caution": "The crystal's structure or ground state is in some doubt; see the notes after the results.", "values": {"anisotropy_constant_MJ_per_m3": 0.1, "anisotropy_energy_meV_per_magnetic_atom": 0.064, "easy_axis": "b", "hard_axis": "a", "direction_is_clear_of_the_k_point_error": true, "spin_magnetisation_T": 0.05, "orbital_moments_μB": {"spins along b": {"V1": -0.002, "V2": 0.004, "V3": -0.002, "Ni": 0.02}, "spins along c": {"V1": 0.0, "V2": 0.0, "V3": -0.003, "Ni": 0.021}}}, "structure": {"cell": {"a": 5.859, "b": 8.431, "c": 4.063}, "sites": [["V", "4e", 0.25, 0.25, 0], ["V", "4h", 0.2364, 0, 0.5], ["V", "4j", 0, 0.2529, 0.5], ["Cr", "2a", 0, 0, 0], ["Ni", "2b", 0.5, 0, 0]], "relaxed_in": "r²SCAN", "starting_structure": "a calculated one from the Alexandria database"}, "ground_state": {"method": "r²SCAN", "program": "dft", "energy_above_hull_meV_per_atom": null, "magnetic_order": "ferromagnetic", "kind_of_order_is_decided_in_this_method": false}, "notes_on_the_results": {"notes": ["Spin–orbit coupling is added to the collinear state by second variation. In r²SCAN the spin moments within atomic spheres are V1 0.17, V2 0.09, V3 −0.14, Cr −0.13, Ni 0.34 μB.", "The easiest direction is b. Spins along c cost 0.064 meV per magnetic atom more, and along a, the hardest, 0.074. The barrier between the first two is K = 0.102 MJ/m³, to within about 0.043 from the k-points and how they are summed.", "In meV per magnetic atom, the energy along c less that along b is made of +0.0091 from spin–orbit coupling in second variation with smearing, +0.0542 from removing the smearing and +0.0008 from the dipolar fields between the atoms (without a sample's shape). Half the change in each element's spin–orbit energy is V −0.0020, Cr +0.0021, Ni +0.0090. That splits what two elements cause together equally between them, and would add up to the first part if second order were exact. The shares leave out what removing the smearing adds, so they are at best a rough guide to which element causes the anisotropy.", "Orbital moments are means over a site's atoms, projected on orthogonalised (Löwdin) atomic orbitals, in second variation, and positive where parallel to the atom's spin.", "The anisotropy field 2|K|/M would be 5.1 T and the hardness 7.04, but no field, magnetic hardness or energy product is given as a value where μ₀M is under 0.2 T.", "The dipolar part is summed over the spin density of the run without spin–orbit coupling. It leaves out each atom's field on itself, taking an atom to be all the points that lie nearest to it.", "In its projected form, r²SCAN sees the spin density only along the direction that is being tested, so a tilt of the spins away from that direction has no exchange field. Symmetry lets the spins cant when they lie along some of these directions. The projected form leaves out the energy of that canting, which can exceed the whole anisotropy, and reverse its sign.", "The finest k-mesh has 4,096 points. The directions' energies are summed on it by tetrahedra, which have no smearing but converge more slowly with the k-mesh. The density, the spin and orbital moments and the elements' shares have a Gaussian smearing of 0.1 eV. The PAW data and the cutoff, of 528 eV, are the defaults of the DFT code.", "The remaining notes are on the crystal's structure and ground state.", "The magnetic order is undecided, since the lowest states are too close to rank with confidence. DFT often gives a metal weak moments that the real one lacks, so this one's may not be real.", "The energy above the hull isn't given."]}, "run_times": {"this_property": ["r²SCAN single point (8 atoms, 512 k-points, spin-polarised): 25 s on 4 vCPUs (Intel Xeon).", "NumPy and SciPy, dipolar sum over the spin density: 2 s on 4 vCPUs (Intel Xeon).", "r²SCAN single point with force-theorem magnetic anisotropy, continued from the converged state (8 atoms, 512 k-points, 4,096-point k-mesh for the non-self-consistent bands, spin-polarised): 3.4 min on 4 vCPUs (Intel Xeon).", "Together these used 15 vCPU-minutes."]}}